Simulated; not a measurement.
{"formula": "Sr3TaAs3O", "space_group": "Pnma", "property": "spin–orbit splittings at the band edges", "method": {"name": "r²SCAN with spin–orbit coupling", "program": "dft", "known_error": "In our tests on 11 semiconductors with no atom heavier than tellurium, r²SCAN's split-off energies were typically 5% under the measured ones (in Carrier and Wei, arXiv:cond-mat/0403409), while its gaps are usually too narrow, and its spin splittings have had only one test against measurement (Sakano et al., arXiv:1205.3005)."}, "notes": ["The bands, and so the gap, were made self-consistent with spin–orbit coupling, with no atom moved.", "The crystal has an inversion, which with time reversal keeps every level twofold, so no band's spins are split.", "Coordinates of k are in the reciprocal axes of the conventional cell.", "The remaining notes are on the crystal's structure and ground state.", "The gap in r²SCAN+rVV10 is typically 20 to 30% too narrow, by our tests."], "structure": {"cell": {"a": 6.392, "b": 10.68, "c": 12.94}, "sites": [["Sr", "4c", 0.2321, 0.25, 0.1287], ["Sr", "8d", 0.2471, 0.5436, 0.3717], ["Ta", "4c", 0.1584, 0.25, 0.5488], ["As", "4c", 0.2366, 0.25, 0.3642], ["As", "8d", 0.2378, 0.5481, 0.1238], ["O", "4c", 0.3657, 0.25, 0.9456]], "relaxed_in": "r²SCAN+rVV10", "starting_structure": "a measured one from the Crystallography Open Database"}, "values": {"r²SCAN_gap_without_the_coupling_eV": 1.57, "r²SCAN_gap_with_the_coupling_eV": 1.54, "valence_top_at": "near k = (0, 0.17, 0)", "conduction_bottom_at": "near k = (0, 0.33, 0.21)", "valence_spin_splitting_meV": 0, "valence_spin_splitting_coefficient_α_eV_Å": 0, "conduction_spin_splitting_meV": 0, "conduction_spin_splitting_coefficient_α_eV_Å": 0}, "ground_state": {"method": "r²SCAN+rVV10", "program": "dft", "energy_above_hull_meV_per_atom": 0, "magnetic_order": "none"}, "notes_on_the_results": {"notes": ["Without the coupling, neither edge is a threefold level that lies clear of the other bands, so no split-off energy is given."]}, "run_times": {"this_property": ["r²SCAN single point (32 atoms, 12 k-points): 26 s on 4 vCPUs (AMD EPYC).", "r²SCAN single point (32 atoms, 54 k-points): 24 s on 16 vCPUs (AMD EPYC).", "r²SCAN single point with band energies, 5 runs (32 atoms, 12 k-points): from 18 s (bands at 10 k-points) to 34 s (bands at 40 k-points) on 16 vCPUs (AMD EPYC), summing to 2.1 min.", "r²SCAN+SOC single point with band energies (32 atoms, 12 k-points, with a search for the band edges over many further k-points): 61 s on 16 vCPUs (AMD EPYC).", "Together these used 58 vCPU-minutes."]}}